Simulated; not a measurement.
{"formula": "Co2PtTe4", "space_group": "Fd-3m", "property": "band gap", "method": {"name": "HSE06, without phonons or spin–orbit coupling, but for the values that name the coupling", "program": "dft", "known_error": "In our tests HSE06 closed several narrow gaps, of up to 0.3 eV, and an optical one of 0.75 eV. A zero can also be false where the real crystal has a lower symmetry."}, "notes": ["The calculation keeps the crystal's symmetry, so it could miss a gap that needs orbitals or charges to order, or atoms to pair.", "The remaining notes are on the crystal's structure and ground state.", "r²SCAN puts the magnetic metals Cr, Fe and Co too low in energy beside many of their compounds, so this crystal's energy above the hull may be too high."], "structure": {"origin_choice": 2, "cell": {"a": 10.746}, "sites": [["Co", "16c", 0, 0, 0], ["Pt", "8b", 0.375, 0.375, 0.375], ["Te", "32e", 0.2367, 0.2367, 0.2367]], "relaxed_in": "r²SCAN", "starting_structure": "a guess, made by putting other elements into a known structure and scaling its cell"}, "values": {"band_gap_eV": 0.0, "band_gap_with_spin_orbit_eV": 0.0}, "ground_state": {"method": "r²SCAN", "program": "dft", "energy_above_hull_meV_per_atom": 62, "band_gap_eV": 0.0, "band_gap_with_spin_orbit_eV": 0.0, "magnetic_order": "none"}, "notes_on_the_results": {"notes": ["When HSE06 is made self-consistent with spin–orbit coupling, there is still no gap."]}, "run_times": {"this_property": ["HSE06 single point with band energies (14 atoms, 4×4×4 k-mesh, bands at 5 k-points): 41 s on 16 vCPUs (AMD EPYC).", "HSE06 single point (14 atoms, 4×4×4 k-mesh): 24 s on 16 vCPUs (AMD EPYC).", "r²SCAN+SOC single point with band energies (14 atoms, 5×5×5 k-mesh, with a search for the band edges over many further k-points): 28 s on 16 vCPUs (AMD EPYC).", "HSE06+SOC single point with band energies (14 atoms, 4×4×4 k-mesh, bands at 1 k-point): 6.8 min on 32 vCPUs (Intel Xeon).", "Together these used 4.0 vCPU-hours."]}}